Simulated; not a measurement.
{"series": "Ions by the loss of Cl from MCl3(OiPr), in the gas", "what_changes": "the central atom, M", "about": "These values are gathered from the members' own records, and the series may have further members that aren't given here. A pair of members is compared in the methods that have both. The methods disagree on it if two put it in opposite orders, each by more than any stated margin, and it's otherwise too close to tell if one is within that margin. Signs are counted likewise. A percentage is null where the mean size is within the margin. Agreement between methods doesn't show that they're right.", "quantities": [{"quantity": "the threshold at 0 K of dissociative attachment, with the electron on what is lost, in eV", "methods_and_checks": ["A threshold is the least energy that an electron has to bring for the parts at rest, with no barrier or resonance calculated, and a negative one means that the step gives out energy. Single points in PySCF, in a triple-zeta basis with diffuse functions (quadruple zeta for CCSD(T)), on ωB97X-D3(BJ) structures, with a shared spin–orbit shift and, unless the value is vertical, zero-point energy. A member may never have been made. Each ion has the lowest form that any start reached. Other isomers weren't searched for, and may lie lower. Thresholds of attachment aren't checked against measurements."], "members": [{"member": "e⁻ + TiCl3(OiPr) → TiCl2(OiPr) + Cl⁻", "ωB97M-V": 0.23, "PBE0-D3(BJ)": 0.45, "r²SCAN-D4": 0.74, "B2GP-PLYP-D3(BJ)": 0.66}, {"member": "e⁻ + ZrCl3(OiPr) → ZrCl2(OiPr) + Cl⁻", "ωB97M-V": 1.41, "PBE0-D3(BJ)": 1.46, "r²SCAN-D4": 1.47, "B2GP-PLYP-D3(BJ)": 1.55}, {"member": "e⁻ + HfCl3(OiPr) → HfCl2(OiPr) + Cl⁻", "ωB97M-V": 1.73, "PBE0-D3(BJ)": 1.73, "r²SCAN-D4": 1.73, "B2GP-PLYP-D3(BJ)": 1.83}, {"member": "e⁻ + TaCl3(OiPr) → TaCl2(OiPr) + Cl⁻", "note": "In ωB97M-V, TaCl2(OiPr) is a mixture of spins (⟨S²⟩ is 0.25, against 0.00 for a pure singlet), and no energy is corrected for that.", "ωB97M-V": 0.65, "PBE0-D3(BJ)": 0.85, "r²SCAN-D4": 0.86, "B2GP-PLYP-D3(BJ)": 0.83}, {"member": "e⁻ + MoCl3(OiPr) → MoCl2(OiPr) + Cl⁻", "ωB97M-V": -0.24, "PBE0-D3(BJ)": -0.09, "r²SCAN-D4": 0.06, "B2GP-PLYP-D3(BJ)": -0.02}, {"member": "e⁻ + SiCl3(OiPr) → SiCl2(OiPr) + Cl⁻", "ωB97M-V": 1.32, "PBE0-D3(BJ)": 1.18, "r²SCAN-D4": 1.12, "B2GP-PLYP-D3(BJ)": 1.24, "CCSD(T)": 1.32}, {"member": "e⁻ + GeCl3(OiPr) → GeCl2(OiPr) + Cl⁻", "ωB97M-V": 0.28, "PBE0-D3(BJ)": 0.28, "r²SCAN-D4": 0.2, "B2GP-PLYP-D3(BJ)": 0.35}, {"member": "e⁻ + SnCl3(OiPr) → SnCl2(OiPr) + Cl⁻", "ωB97M-V": 0.03, "PBE0-D3(BJ)": 0.0, "r²SCAN-D4": -0.08, "B2GP-PLYP-D3(BJ)": 0.03}], "agreement": {"margin": 0.05, "all methods": {"on_each_member's_sign": {"agree": 6, "disagree": 1, "too_close_to_tell": 1}, "on_each_pair's_order": {"agree": 26, "disagree": 1, "too_close_to_tell": 1}}, "PBE0-D3(BJ) against ωB97M-V": {"on_each_member's_sign": {"agree": 7, "disagree": 0, "too_close_to_tell": 1}, "on_each_pair's_order": {"agree": 27, "disagree": 0, "too_close_to_tell": 1}, "mean_difference": 0.0562, "mean_absolute_difference_as_percent_of_the_mean_size": 13.4, "mean_absolute_difference_in_changes_between_members_as_percent_of_their_mean_size": 17.1}, "r²SCAN-D4 against ωB97M-V": {"on_each_member's_sign": {"agree": 6, "disagree": 1, "too_close_to_tell": 1}, "on_each_pair's_order": {"agree": 26, "disagree": 1, "too_close_to_tell": 1}, "mean_difference": 0.0863, "mean_absolute_difference_as_percent_of_the_mean_size": 25.0, "mean_absolute_difference_in_changes_between_members_as_percent_of_their_mean_size": 32.7}, "B2GP-PLYP-D3(BJ) against ωB97M-V": {"on_each_member's_sign": {"agree": 6, "disagree": 0, "too_close_to_tell": 2}, "on_each_pair's_order": {"agree": 26, "disagree": 0, "too_close_to_tell": 2}, "mean_difference": 0.133, "mean_absolute_difference_as_percent_of_the_mean_size": 20.7, "mean_absolute_difference_in_changes_between_members_as_percent_of_their_mean_size": 20.7}}}, {"quantity": "the threshold at 0 K of dissociative ionisation, in eV", "methods_and_checks": ["A threshold is the least energy that an electron has to bring for the parts at rest, with no barrier or resonance calculated, and a negative one means that the step gives out energy. Single points in PySCF, in a triple-zeta basis with diffuse functions (quadruple zeta for CCSD(T)), on ωB97X-D3(BJ) structures, with a shared spin–orbit shift and, unless the value is vertical, zero-point energy. A member may never have been made. Each ion has the lowest form that any start reached. Other isomers weren't searched for, and may lie lower. The check that follows covers only the members that are marked as within it. On 16 measured thresholds of dissociative ionisation (of halomethanes, three hydrides and three carbonyls), ωB97M-V is off by a mean of 0.25 eV (2.1%), which passes the limit of 3% that was set beforehand, as do its trends."], "members": [{"member": "e⁻ + ZrCl3(OiPr) → ZrCl2(OiPr)⁺ + Cl + 2 e⁻", "ωB97M-V": 12.0, "PBE0-D3(BJ)": 11.92, "r²SCAN-D4": 11.95, "B2GP-PLYP-D3(BJ)": 11.99}, {"member": "e⁻ + HfCl3(OiPr) → HfCl2(OiPr)⁺ + Cl + 2 e⁻", "ωB97M-V": 12.28, "PBE0-D3(BJ)": 12.2, "r²SCAN-D4": 12.27, "B2GP-PLYP-D3(BJ)": 12.26}, {"member": "e⁻ + TaCl3(OiPr) → TaCl2(OiPr)⁺ + Cl + 2 e⁻", "ωB97M-V": 11.05, "PBE0-D3(BJ)": 11.0, "r²SCAN-D4": 11.01, "B2GP-PLYP-D3(BJ)": 10.94}, {"member": "e⁻ + MoCl3(OiPr) → MoCl2(OiPr)⁺ + Cl + 2 e⁻", "ωB97M-V": 11.19, "PBE0-D3(BJ)": 11.16, "r²SCAN-D4": 11.19, "B2GP-PLYP-D3(BJ)": 11.08}, {"member": "e⁻ + SiCl3(OiPr) → SiCl2(OiPr)⁺ + Cl + 2 e⁻", "ωB97M-V": 11.84, "PBE0-D3(BJ)": 11.83, "r²SCAN-D4": 11.84, "B2GP-PLYP-D3(BJ)": 11.75, "CCSD(T)": 11.87}, {"member": "e⁻ + GeCl3(OiPr) → GeCl2(OiPr)⁺ + Cl + 2 e⁻", "note": "In ωB97M-V the form found of GeCl2(OiPr)⁺ lies 0.57 eV above GeCl2 and OiPr⁺ (rearranged), so it's at best metastable, and a loose complex of those would be lower.", "ωB97M-V": 11.7, "PBE0-D3(BJ)": 11.65, "r²SCAN-D4": 11.68, "B2GP-PLYP-D3(BJ)": 11.62}, {"member": "e⁻ + SnCl3(OiPr) → SnCl2(OiPr)⁺ + Cl + 2 e⁻", "note": "In ωB97M-V the form found of SnCl2(OiPr)⁺ lies 1.14 eV above SnCl2 and OiPr⁺ (rearranged), so it's at best metastable, and a loose complex of those would be lower.", "ωB97M-V": 11.7, "PBE0-D3(BJ)": 11.6, "r²SCAN-D4": 11.63, "B2GP-PLYP-D3(BJ)": 11.59}], "agreement": {"margin": 0.05, "all methods": {"on_each_member's_sign": {"agree": 7, "disagree": 0}, "on_each_pair's_order": {"agree": 20, "disagree": 0, "too_close_to_tell": 1}}, "PBE0-D3(BJ) against ωB97M-V": {"on_each_member's_sign": {"agree": 7, "disagree": 0}, "on_each_pair's_order": {"agree": 20, "disagree": 0, "too_close_to_tell": 1}, "mean_difference": -0.0571, "mean_absolute_difference_as_percent_of_the_mean_size": 0.5, "mean_absolute_difference_in_changes_between_members_as_percent_of_their_mean_size": 7.3}, "r²SCAN-D4 against ωB97M-V": {"on_each_member's_sign": {"agree": 7, "disagree": 0}, "on_each_pair's_order": {"agree": 20, "disagree": 0, "too_close_to_tell": 1}, "mean_difference": -0.0271, "mean_absolute_difference_as_percent_of_the_mean_size": 0.2, "mean_absolute_difference_in_changes_between_members_as_percent_of_their_mean_size": 6.2}, "B2GP-PLYP-D3(BJ) against ωB97M-V": {"on_each_member's_sign": {"agree": 7, "disagree": 0}, "on_each_pair's_order": {"agree": 20, "disagree": 0, "too_close_to_tell": 1}, "mean_difference": -0.0757, "mean_absolute_difference_as_percent_of_the_mean_size": 0.6, "mean_absolute_difference_in_changes_between_members_as_percent_of_their_mean_size": 9.4}}}, {"quantity": "the threshold at 0 K of dissociative attachment, with the electron on what remains, in eV", "methods_and_checks": ["A threshold is the least energy that an electron has to bring for the parts at rest, with no barrier or resonance calculated, and a negative one means that the step gives out energy. Single points in PySCF, in a triple-zeta basis with diffuse functions (quadruple zeta for CCSD(T)), on ωB97X-D3(BJ) structures, with a shared spin–orbit shift and, unless the value is vertical, zero-point energy. A member may never have been made. Each ion has the lowest form that any start reached. Other isomers weren't searched for, and may lie lower. Thresholds of attachment aren't checked against measurements."], "members": [{"member": "e⁻ + ZrCl3(OiPr) → ZrCl2(OiPr)⁻ + Cl", "ωB97M-V": 4.05, "PBE0-D3(BJ)": 4.2, "r²SCAN-D4": 4.31, "B2GP-PLYP-D3(BJ)": 4.17}, {"member": "e⁻ + HfCl3(OiPr) → HfCl2(OiPr)⁻ + Cl", "ωB97M-V": 4.38, "PBE0-D3(BJ)": 4.44, "r²SCAN-D4": 4.56, "B2GP-PLYP-D3(BJ)": 4.41}, {"member": "e⁻ + TaCl3(OiPr) → TaCl2(OiPr)⁻ + Cl", "ωB97M-V": 3.51, "PBE0-D3(BJ)": 3.66, "r²SCAN-D4": 3.75, "B2GP-PLYP-D3(BJ)": 3.58}, {"member": "e⁻ + MoCl3(OiPr) → MoCl2(OiPr)⁻ + Cl", "ωB97M-V": 1.62, "PBE0-D3(BJ)": 1.81, "r²SCAN-D4": 2.06, "B2GP-PLYP-D3(BJ)": 1.9}, {"member": "e⁻ + SiCl3(OiPr) → SiCl2(OiPr)⁻ + Cl", "ωB97M-V": 2.2, "PBE0-D3(BJ)": 2.27, "r²SCAN-D4": 2.35, "B2GP-PLYP-D3(BJ)": 2.26, "CCSD(T)": 2.25}, {"member": "e⁻ + GeCl3(OiPr) → GeCl2(OiPr)⁻ + Cl", "ωB97M-V": 0.28, "PBE0-D3(BJ)": 0.39, "r²SCAN-D4": 0.39, "B2GP-PLYP-D3(BJ)": 0.37}, {"member": "e⁻ + SnCl3(OiPr) → SnCl2(OiPr)⁻ + Cl", "ωB97M-V": -0.24, "PBE0-D3(BJ)": -0.19, "r²SCAN-D4": -0.18, "B2GP-PLYP-D3(BJ)": -0.31}], "agreement": {"margin": 0.05, "all methods": {"on_each_member's_sign": {"agree": 7, "disagree": 0}, "on_each_pair's_order": {"agree": 21, "disagree": 0}}, "PBE0-D3(BJ) against ωB97M-V": {"on_each_member's_sign": {"agree": 7, "disagree": 0}, "on_each_pair's_order": {"agree": 21, "disagree": 0}, "mean_difference": 0.111, "mean_absolute_difference_as_percent_of_the_mean_size": 4.8, "mean_absolute_difference_in_changes_between_members_as_percent_of_their_mean_size": 2.9}, "r²SCAN-D4 against ωB97M-V": {"on_each_member's_sign": {"agree": 7, "disagree": 0}, "on_each_pair's_order": {"agree": 21, "disagree": 0}, "mean_difference": 0.206, "mean_absolute_difference_as_percent_of_the_mean_size": 8.8, "mean_absolute_difference_in_changes_between_members_as_percent_of_their_mean_size": 6.6}, "B2GP-PLYP-D3(BJ) against ωB97M-V": {"on_each_member's_sign": {"agree": 7, "disagree": 0}, "on_each_pair's_order": {"agree": 21, "disagree": 0}, "mean_difference": 0.0829, "mean_absolute_difference_as_percent_of_the_mean_size": 4.4, "mean_absolute_difference_in_changes_between_members_as_percent_of_their_mean_size": 5.4}}}]}